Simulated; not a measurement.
{"formula": "Ca5SeS4", "space_group": "C2/m", "property": "point defect", "of": {"defect": "interstitial H"}, "method": {"name": "r²SCAN supercell at one k-point, searched from several starting structures in PBEsol, corrected for its size, and set against HSE06's band edges", "program": "VASP 6.6.1, with our DFT code for the band edges and the permittivity, and pydefect 0.10.1 for the correction", "known_error": "Hydrogen's levels were 0.07 eV from measured ones on average in eight semiconductors, though in wide gaps it came out deep where a shallow state is also seen; formation energies were 0.5 eV off for Schottky and Frenkel pairs, nearly all in halides, and a like calculation of neutral oxygen vacancies was 0.8 eV off."}, "notes": ["Charges from +1 to −1 were calculated, in a supercell of 50 atoms whose images lie 10.0 Å apart. There, at one mean-value k-point, away from Γ, VASP relaxed 13 defect structures with PBEsol, and then, with r²SCAN, the best at each charge that the defect held. A relaxation stops, often at its first step in the second functional, once it is predicted to gain under 4 meV more in the first or 8 meV in the second, and that gain is counted. One that runs out of steps may have up to 50 meV left. The size correction (after Kumagai and Oba) uses a static permittivity of 10.9 to 11.0 by axis.", "H₂ is taken as no richer than at 1000 K and 1 bar, and all else is at 0 K. Steam and hydrogen's other gaseous compounds are counted only as solids at 0 K, so in a crystal that hydrogen reduces easily the true formation energy is higher.", "Only its likeliest places were calculated, so a lower one may have been missed. Only the nearest neighbours are listed, so longer bonds may be left out. HSE06 often makes so wide a gap too narrow, by a few tenths of an eV or, in the widest, by over 2 eV, so levels may lie further from one edge or both than is given, and one just inside the true gap may be missed. The edges' error also passes into the formation energies of charged states, and of those with a shallow or localised carrier.", "The remaining notes are on the crystal's structure and ground state.", "The gap in r²SCAN is typically 20 to 30% too narrow, by our tests."], "structure": {"cell": {"a": 13.471, "b": 4.06, "c": 9.952, "beta": 119.5}, "sites": [["Ca", "2a", 0, 0, 0], ["Ca", "4i", 0.2022, 0, 0.805], ["Ca", "4i", 0.3968, 0, 0.6038], ["Se", "2c", 0, 0, 0.5], ["S", "4i", 0.2004, 0, 0.298], ["S", "4i", 0.4006, 0, 0.0993]], "relaxed_in": "r²SCAN", "starting_structure": "a calculated one from the Alexandria database"}, "values": {"host_band_gap_eV": 3.23, "stable_charges": [1, -1], "transition_levels": [{"charges": "+1/-1", "above_valence_band_eV": 1.98, "below_conduction_band_eV": 1.25}], "formation_energy_with_fermi_level_at_valence_band_top_eV": {"+1": 0.29, "-1": 4.26}, "formation_energy_with_fermi_level_in_mid_gap_eV": 1.91, "growth_for_these_energies": {"favours_the_defect": "most", "chemical_potentials_from_elements_at_0_K_eV": {"H": -0.71}, "in_equilibrium_with": ["H₂ gas at 1000 K and 1 bar"]}}, "ground_state": {"method": "r²SCAN", "program": "our DFT code", "energy_above_hull_meV_per_atom": 6, "magnetic_order": "none"}, "notes_on_the_results": {"notes": ["Aligned by the mean electrostatic potential, HSE06's valence-band top lies 0.36 eV below r²SCAN's, and its conduction-band bottom 0.21 eV above r²SCAN's, whose gap is 2.66 eV with the supercell's settings. Unless it is said below, a deep level stays put while those edges move, so its depth changes by that edge's shift.", "The level (+1/−1) takes more than one electron at once (negative U), and there the charge 0 lies 0.33 eV higher with its electron self-trapped (and its self-interaction taken out).", "At a charge of +1, it has 1 S at 1.37 Å. At a charge of −1, it has 4 Ca at 2.25 to 2.29 Å and 4 S at 2.69 Å.", "The following capture's numbers are only for information, and aren't settled, since one of its two states is never stable. At a charge of 0 the defect can capture a hole from the valence-band top, which frees 2.31 eV. The atoms then move, by 2.8 amu^½ Å in mass-weighted distance, and give 1.49 eV to phonons, so the emission peaks at 0.82 eV. Of that relaxation, 0.21 eV is the correction for the cell's size, mostly for the ions' polarisation beyond it. The motion and its forces are only those within the cell. By the forces that set off that motion, the phonons' mean energy is 81 meV, and so the Huang–Rhys factor is 18. That makes the band 0.82 eV wide at half its height in the cold, and 0.86 eV at 300 K. The two states' parabolas cross 0.11 eV up, which is the classical barrier to capture without light. Any error in HSE06's gap passes into these energies. This capture is at the level (+1/0), 2.31 eV above the valence-band top and 0.92 eV below the conduction-band bottom. That isn't among the levels above, since the state at a charge of 0 misses being stable by 0.33 eV where it comes nearest. In that state the electron traps itself. 32% of its orbital is on one S, with 26% on one H and 13% in all on two Se nearby. The S's bond to H, of 1.37 Å, lengthens by 0.43 Å, and its 6 bonds to Ca, of 2.94 to 3.07 Å, shorten by between 0.08 and 0.13 Å.", "With the Fermi level at the valence-band top, the formation energy is 2.61 eV at a charge of 0. By these runs that charge is never stable."]}, "run_times": {"this_property": ["Our DFT code, r²SCAN single point (10 atoms, 48 k-points): 5 s on 4 vCPUs (AMD EPYC).", "Our DFT code, HSE06 single point with band energies (10 atoms, 54 k-points, bands at 2 k-points): 95 s on 16 vCPUs (AMD EPYC).", "Our DFT code, r²SCAN single point with band energies (10 atoms, 108 k-points, bands at 4 k-points): 15 s on 4 vCPUs (AMD EPYC).", "Our DFT code, r²SCAN DFPT Γ-point phonons, permittivity and Born charges with their ground state (10 atoms, 48 k-points, further k-points of its own for the field's response): 38 s on 16 vCPUs (AMD EPYC).", "pydefect, finite-size charge corrections, 18 runs: 2 to 3 s each on 4 vCPUs (Intel Xeon), summing to 39 s.", "Its runs, timed or not, include those on the perfect crystal, and any on an element, but not those behind its hull of competing phases."]}}